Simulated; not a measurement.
{"formula": "LaTiAs", "space_group": "P4/nmm", "property": "altermagnetism and spin splitting", "method": {"name": "r²SCAN", "program": "dft", "known_error": "Its classing of a given order agreed with a second analysis for all 137 antiferromagnets in our tests, so it is as sure as the calculated order and structure."}, "notes": ["In the calculated order, spins are opposed in all of the Ti–Ti pairs at 2.87 Å and in none at 4.06 Å. The real crystal's pattern can be another.", "The remaining notes are on the crystal's structure and ground state.", "r²SCAN can give a metal moments that are too large, or that the real one lacks, and can choose the wrong order."], "structure": {"origin_choice": 2, "cell": {"a": 4.062, "c": 8.369}, "sites": [["La", "2c", 0.25, 0.25, 0.349], ["Ti", "2a", 0.75, 0.25, 0], ["As", "2c", 0.25, 0.25, 0.788]], "relaxed_in": "r²SCAN", "starting_structure": "a calculated one from the Alexandria database"}, "values": {"is_altermagnet": false, "largest_spin_moment_within_a_sphere_μB": 0.3}, "ground_state": {"method": "r²SCAN", "program": "dft", "energy_above_hull_meV_per_atom": 140, "magnetic_order": "antiferromagnetic"}, "notes_on_the_results": {"notes": ["It isn't an altermagnet, since an inversion takes one spin's atoms to the other's, which makes the two spins' bands the same at every k-point. None of the orders that were searched is one."]}}